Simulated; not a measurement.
{"material": "amorphous SiO₂/largely crystalline HfO₂ with an oxide layer of 75% Eu and 25% Rb", "family": "dipole layers between amorphous silica and largely crystalline hafnia", "design": {"dopant": "Rb", "codopant": "Eu", "share": 75}, "added_cations_1e14_per_cm2": {"Eu": 5.44, "Rb": 1.81}, "method": "Learned potentials made this structure. NEP89 quenched the two films, and PET-MAD relaxed them, and then, with every mass set to 25 u, melted the middle of the stack at 5000 K, held it at 3200 K for 4.5 ps, cooled it to 1400 K in 9 ps and then to 100 K, and relaxed it. r²SCAN in VASP at 420 eV (PAW, Γ point, dipole correction) then relaxed it for up to 12 steps, towards 0.12 eV/Å. Atoms tagged 0 stayed where the potentials put them, and those tagged 2 moved as one body. A threshold shift is the vacuum step of a blank, which is the same stack with a layer of HfO₂, less this stack's. The learned potential is poor for open 4f shells, so it melted Y in place of Eu, and only the DFT relaxation tells the two apart. There Eu is trivalent, with its 4f electrons held in the core, so their levels are left out of the gap. Our DFT code has no PAW file of Eu, Gd or Yb with 4f in the core, so VASP calculated these cells. The undoped ones are our DFT code's.", "check_against_measurements": "This method missed its check: for six elements, differences between mean shifts were 0.32 V off, where 0.25 was allowed and predicting no change gives 0.44. That supports a large change's direction, and not its size. The other quantities are unchecked. No measured shift was compared for Eu. No measured shift was compared for Rb.", "limits": "There is no silicon channel, gate metal or fixed charge, and the layer was put at the interface by hand. The potentials have no explicit long-range electrostatics. PET-MAD's energies favour large dipoles more than r²SCAN's do, so it probably exaggerates differences between layers. The slab's free faces can set its gap. The melt's height is fixed by an assumed volume for each oxide, which the added thickness mostly repeats.", "note": "This is one small glass. Its step scatters from glass to glass by 0.6 to 1.2 V, depending on the layer, so only the mean of many is a prediction. A state's shares are of its weight inside VASP's PAW spheres, and another division would give other shares.", "zero_of_the_shifts": "The blank only adds HfO₂ to HfO₂, which should shift nothing, yet its vacuum step lies 0.26 ± 0.05 V from that of the stack with no layer, for an unknown cause. So the zero of these shifts is unsure by about that much, and those from the blank were mostly more negative than the measured ones.", "threshold_shift_of_all_cells_V": {"mean": -0.809, "standard_error": 0.083, "cells": 127, "mean_from_the_stack_with_no_layer": -0.547}, "r2SCAN": {"vacuum_step_hafnia_less_silica_eV": -0.62, "slab_gap_eV": 4.404, "highest_filled_state_shares": {"Si": 0.0, "O": 0.87, "Hf": 0.03, "Eu": 0.1, "Rb": 0.0}, "lowest_empty_state_shares": {"Si": 0.08, "O": 0.29, "Hf": 0.29, "Eu": 0.32, "Rb": 0.01}, "threshold_shift_V": -0.776, "largest_force_left_eV_per_angstrom": 0.307, "dopants": {"Eu": {"effective_coordination_number": 5.05, "oxygen_bond_angstrom": 2.291, "share_of_its_oxygens_on_Si": 0.36, "share_of_its_oxygens_on_Hf": 0.59}, "Rb": {"effective_coordination_number": 5.27, "oxygen_bond_angstrom": 2.957, "share_of_its_oxygens_on_Si": 0.64, "share_of_its_oxygens_on_Hf": 0.27}}, "Si_O_Si_bridges": 44, "oxygens_on_one_Si": 8, "O_O_bonds": 0}, "structure_from_the_learned_potentials": {"cell_angstrom": [10.5, 10.5, 29.0], "elements": "Si O O Si O O O O O O O O O O Si O O O O Si O Si O Si O O O Si O O Si O Si Si O O O O O Si O O Si Si Si Si Si O O O O O O Si Si O O O Si Si Si Si O O O O O O Si Si O O O O Hf O O Hf Hf O O Hf O O O O O Hf Hf O O Hf Hf O O Hf O O O O O Hf O O O Hf Hf Hf O O Hf O O O Hf O O O O O O O O Hf O Hf Hf Hf Hf O O O O O O O O Hf Hf Hf Hf O O O O Eu Rb O Eu O O O Rb O O Eu O O Eu Eu Eu O", "tags": "100111110011010010000000101011011001100100010100000110010011110011111001221221222221111112221121211121212221121212221122112211212111221212221111111111111111111111", "positions_angstrom": [[6.162, 5.815, 9.661], [6.033, 1.217, 6.175], [3.886, 8.082, 8.491], [4.962, 4.28, 12.189], [2.224, 1.501, 12.535], [1.132, 9.0, 12.05], [7.896, 9.514, 9.98], [7.743, 5.542, 10.069], [4.447, 2.524, 7.901], [1.002, 2.716, 5.138], [2.272, 3.912, 11.102], [9.272, 4.989, 12.093], [8.086, 0.843, 7.861], [1.481, 7.916, 9.632], [3.244, 1.565, 8.431], [6.092, 9.52, 7.707], [1.04, 4.389, 13.295], [9.304, 9.105, 7.91], [6.905, 5.936, 5.903], [1.547, 9.244, 5.742], [5.449, 5.414, 8.154], [9.769, 4.477, 8.371], [0.288, 3.91, 7.27], [2.596, 6.413, 5.865], [6.574, 0.412, 14.101], [10.462, 9.365, 5.463], [7.806, 2.007, 11.045], [6.982, 0.121, 6.877], [3.997, 6.66, 16.418], [3.673, 5.064, 12.939], [2.14, 1.703, 5.753], [9.77, 7.327, 11.051], [2.17, 5.021, 12.269], [4.805, 9.402, 8.678], [7.857, 9.764, 5.809], [9.121, 3.178, 9.083], [10.32, 2.64, 11.508], [8.753, 5.523, 7.68], [1.642, 5.239, 5.267], [2.885, 2.418, 11.403], [5.622, 3.816, 6.002], [9.032, 7.354, 5.846], [8.516, 5.862, 6.116], [7.544, 9.658, 13.554], [4.952, 2.414, 6.351], [10.115, 3.747, 12.738], [9.152, 8.893, 6.274], [4.192, 6.049, 5.845], [2.104, 0.169, 5.201], [2.278, 7.878, 5.16], [9.487, 4.816, 5.255], [2.822, 1.722, 9.953], [9.819, 0.726, 9.767], [5.515, 5.344, 6.518], [2.284, 7.912, 8.242], [6.185, 7.421, 9.976], [2.138, 6.531, 7.42], [2.01, 1.713, 7.389], [9.231, 2.165, 10.343], [8.816, 10.292, 8.905], [0.881, 7.723, 11.131], [9.224, 5.827, 10.704], [3.814, 0.082, 8.269], [1.738, 9.137, 7.345], [10.35, 5.312, 9.637], [9.248, 3.015, 13.857], [5.255, 5.064, 10.774], [4.449, 2.747, 11.837], [6.621, 8.841, 10.653], [0.465, 4.179, 5.68], [3.65, 2.209, 5.403], [1.723, 6.475, 11.789], [7.248, 10.094, 23.796], [2.001, 3.083, 23.813], [7.57, 8.212, 19.676], [2.001, 10.088, 23.801], [4.444, 6.58, 23.862], [2.259, 8.362, 19.817], [5.873, 3.083, 22.321], [9.688, 3.087, 23.859], [7.248, 3.09, 23.789], [0.628, 10.088, 22.329], [9.69, 6.59, 23.853], [1.094, 3.084, 16.43], [0.87, 6.704, 20.082], [8.668, 6.473, 19.784], [3.666, 8.371, 18.321], [4.823, 3.067, 18.33], [7.643, 4.721, 19.513], [2.0, 6.59, 23.811], [4.444, 3.078, 23.857], [0.63, 3.09, 22.338], [2.447, 4.824, 19.864], [0.779, 1.207, 18.196], [10.013, 4.838, 22.044], [4.723, 10.111, 18.602], [2.037, 8.336, 21.849], [0.831, 10.101, 20.241], [6.111, 10.096, 20.156], [4.494, 10.071, 16.485], [7.285, 8.338, 21.844], [10.338, 6.617, 18.244], [10.011, 8.339, 22.038], [1.205, 4.858, 18.305], [2.04, 4.84, 21.856], [8.543, 8.338, 23.426], [3.292, 1.331, 23.434], [7.47, 1.245, 19.579], [1.054, 6.663, 16.498], [7.286, 4.846, 21.84], [2.148, 1.322, 19.796], [4.443, 10.08, 23.86], [6.137, 6.66, 20.087], [9.69, 10.088, 23.852], [8.54, 1.338, 23.423], [7.283, 1.339, 21.838], [8.476, 0.544, 17.674], [3.479, 1.272, 18.249], [10.012, 1.341, 22.039], [4.757, 1.331, 22.038], [9.066, 8.256, 18.081], [6.237, 3.049, 20.086], [4.762, 4.834, 22.047], [3.292, 8.33, 23.435], [1.112, 8.676, 18.131], [4.845, 6.615, 18.378], [8.54, 4.838, 23.426], [10.018, 10.029, 18.547], [5.874, 10.084, 22.327], [0.894, 3.085, 20.108], [8.914, 10.404, 13.148], [3.347, 10.116, 20.112], [2.036, 1.343, 21.85], [4.76, 8.332, 22.044], [8.656, 10.031, 20.026], [7.25, 6.589, 23.805], [6.243, 4.841, 18.085], [0.631, 6.589, 22.335], [5.879, 6.584, 22.332], [3.295, 4.831, 23.44], [10.478, 3.244, 18.158], [6.263, 8.48, 18.063], [3.466, 3.047, 19.934], [7.556, 8.692, 14.841], [6.778, 8.889, 12.267], [0.588, 0.181, 13.215], [3.99, 9.702, 12.812], [3.748, 4.868, 18.267], [6.766, 10.09, 16.336], [8.716, 2.876, 19.332], [9.2, 4.897, 17.873], [4.005, 3.082, 16.426], [7.272, 5.82, 15.304], [6.221, 4.114, 13.148], [1.726, 10.179, 15.087], [2.512, 4.904, 16.374], [6.034, 1.286, 18.099], [3.447, 6.608, 19.979], [2.568, 1.417, 16.271], [7.367, 2.24, 13.072], [2.537, 8.367, 16.368], [5.272, 9.68, 10.229]]}, "structure_after_r2SCAN": {"cell_angstrom": [10.5, 10.5, 29.0], "elements": "Si O O Si O O O O O O O O O O Si O O O O Si O Si O Si O O O Si O O Si O Si Si O O O O O Si O O Si Si Si Si Si O O O O O O Si Si O O O Si Si Si Si O O O O O O Si Si O O O O Hf O O Hf Hf O O Hf O O O O O Hf Hf O O Hf Hf O O Hf O O O O O Hf O O O Hf Hf Hf O O Hf O O O Hf O O O O O O O O Hf O Hf Hf Hf Hf O O O O O O O O Hf Hf Hf Hf O O O O Eu Rb O Eu O O O Rb O O Eu O O Eu Eu Eu O", "tags": "100111110011010010000000101011011001100100010100000110010011110011111001221221222221111112221121211121212221121212221122112211212111221212221111111111111111111111", "positions_angstrom": [[6.13, 5.82, 9.63], [6.033, 1.217, 6.175], [3.886, 8.082, 8.491], [4.881, 4.384, 12.158], [2.134, 1.65, 12.522], [0.962, 9.073, 11.866], [7.854, 9.551, 9.988], [7.677, 5.469, 10.081], [4.447, 2.524, 7.901], [1.002, 2.716, 5.138], [2.2, 3.986, 11.031], [9.21, 5.001, 12.12], [8.086, 0.843, 7.861], [1.437, 7.849, 9.593], [3.244, 1.565, 8.431], [6.092, 9.52, 7.707], [0.974, 4.382, 13.273], [9.304, 9.105, 7.91], [6.905, 5.936, 5.903], [1.547, 9.244, 5.742], [5.449, 5.414, 8.154], [9.769, 4.477, 8.371], [0.288, 3.91, 7.27], [2.596, 6.413, 5.865], [6.11, 0.325, 13.777], [10.462, 9.365, 5.463], [7.737, 2.11, 10.95], [6.982, 0.121, 6.877], [3.22, 6.841, 16.031], [3.575, 5.15, 12.871], [2.14, 1.703, 5.753], [9.649, 7.329, 10.962], [2.078, 5.066, 12.22], [4.805, 9.402, 8.678], [7.857, 9.764, 5.809], [9.077, 3.151, 8.964], [10.291, 2.703, 11.371], [8.753, 5.523, 7.68], [1.642, 5.239, 5.267], [2.837, 2.5, 11.369], [5.622, 3.816, 6.002], [9.032, 7.354, 5.846], [8.516, 5.862, 6.116], [7.232, 9.623, 13.432], [4.952, 2.414, 6.351], [10.046, 3.722, 12.683], [9.152, 8.893, 6.274], [4.192, 6.049, 5.845], [2.104, 0.169, 5.201], [2.278, 7.878, 5.16], [9.487, 4.816, 5.255], [2.798, 1.747, 9.944], [9.776, 0.722, 9.809], [5.515, 5.344, 6.518], [2.284, 7.912, 8.242], [6.232, 7.438, 9.778], [2.138, 6.531, 7.42], [2.01, 1.713, 7.389], [9.161, 2.203, 10.258], [8.796, 10.282, 8.909], [0.754, 7.732, 11.056], [9.14, 5.8, 10.709], [3.814, 0.082, 8.269], [1.738, 9.137, 7.345], [10.299, 5.254, 9.685], [9.219, 2.81, 13.684], [5.163, 5.193, 10.762], [4.399, 2.847, 11.781], [6.587, 8.794, 10.595], [0.465, 4.179, 5.68], [3.65, 2.209, 5.403], [1.549, 6.518, 11.825], [6.412, 10.266, 23.365], [1.164, 3.255, 23.382], [6.754, 8.371, 19.299], [1.165, 10.259, 23.37], [3.608, 6.752, 23.431], [1.445, 8.533, 19.41], [5.037, 3.255, 21.891], [8.852, 3.259, 23.428], [6.412, 3.262, 23.358], [-0.208, 10.26, 21.898], [8.854, 6.762, 23.422], [0.324, 3.231, 16.123], [0.042, 6.884, 19.677], [7.845, 6.633, 19.378], [2.86, 8.556, 17.927], [4.03, 3.258, 17.939], [6.816, 4.894, 19.133], [1.164, 6.762, 23.381], [3.608, 3.25, 23.426], [-0.206, 3.261, 21.907], [1.623, 4.996, 19.447], [-0.061, 1.376, 17.854], [9.177, 5.01, 21.613], [3.905, 10.298, 18.196], [1.2, 8.507, 21.419], [0.015, 10.258, 19.84], [5.285, 10.263, 19.738], [3.769, 10.251, 16.089], [6.449, 8.509, 21.414], [9.507, 6.78, 17.859], [9.175, 8.511, 21.607], [0.361, 5.051, 17.918], [1.204, 5.012, 21.426], [7.707, 8.51, 22.996], [2.456, 1.502, 23.004], [6.661, 1.431, 19.211], [0.16, 6.819, 16.095], [6.45, 5.017, 21.41], [1.341, 1.499, 19.376], [3.607, 10.252, 23.429], [5.316, 6.818, 19.693], [8.853, 10.26, 23.422], [7.703, 1.51, 22.993], [6.447, 1.51, 21.407], [7.718, 0.776, 17.332], [2.686, 1.453, 17.837], [9.176, 1.513, 21.609], [3.921, 1.503, 21.607], [8.233, 8.447, 17.73], [5.408, 3.235, 19.689], [3.926, 5.006, 21.616], [2.456, 8.502, 23.004], [0.273, 8.826, 17.752], [4.02, 6.794, 17.989], [7.704, 5.01, 22.996], [9.217, 10.199, 18.2], [5.038, 10.256, 21.896], [0.077, 3.27, 19.704], [8.508, 10.482, 12.984], [2.514, 10.298, 19.681], [1.2, 1.515, 21.419], [3.924, 8.504, 21.613], [7.824, 10.213, 19.647], [6.414, 6.761, 23.375], [5.432, 5.017, 17.701], [-0.205, 6.76, 21.904], [5.043, 6.756, 21.901], [2.459, 5.003, 23.009], [9.661, 3.411, 17.797], [5.448, 8.59, 17.696], [2.632, 3.215, 19.512], [7.244, 8.752, 14.77], [6.672, 8.653, 12.19], [0.188, 0.393, 12.751], [3.715, 9.722, 12.82], [2.939, 5.036, 17.88], [6.123, 10.172, 16.103], [7.888, 3.067, 18.97], [8.375, 5.059, 17.475], [3.329, 3.297, 16.017], [6.702, 6.001, 15.196], [6.131, 4.219, 13.12], [1.081, 10.321, 14.648], [1.69, 5.061, 15.935], [5.245, 1.464, 17.734], [2.613, 6.784, 19.559], [1.891, 1.613, 15.787], [7.155, 2.21, 12.998], [1.676, 8.521, 15.963], [5.241, 9.658, 10.232]]}, "run_times": ["melt and quench of 2 cells with the learned potential PET-MAD, 64 runs (162 atoms): 2,958 to 5,435 s each on 4 vCPUs (AMD EPYC, Intel Xeon).", "r²SCAN relaxation in VASP, 127 runs (162 atoms): 1,085 to 6,194 s each on 16 vCPUs (AMD EPYC, Intel Xeon).", "HSE06 single point in VASP, 4 runs (162 atoms): 1,265 to 1,934 s each on 16 vCPUs (AMD EPYC, Intel Xeon)."]}